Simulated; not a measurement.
{"formula": "SrAg2SiSeS3", "space_group": "P1", "property": "dielectric response", "method": {"name": "r²SCAN perturbation theory, at 0 K", "program": "dft", "known_error": "In our tests against measurements, in r²SCAN, electronic permittivities over 5, in transition metals' compounds, were typically 16% too high (12 crystals), and static ones under 20 in those compounds were 13% off (10, mostly measured at room temperature)."}, "notes": ["In our tests on crystals that have gaps under 1.5 eV and no Pb or Bi, the electronic permittivity was up to 40% off.", "The indices and the reflectance, at normal incidence, hold well below the gap and above the vibrations, and the polarisability is by Clausius and Mossotti's relation. A single permittivity is a mean over directions, and the single index and the reflectance follow from the mean electronic permittivity. The principal indices are listed lowest first, and the birefringence is their spread.", "Tensors have x along a and y in the plane of a and b, and a Born tensor is that of the atom at its site's listed position, with a row for each direction of the field. An element's sites are numbered in the structure's order.", "The listed frequencies are harmonic, at Γ and transverse, with each degenerate set given once. Stability away from Γ wasn't calculated.", "The static permittivity is for a cell that keeps its shape, so it leaves out any part from a piezoelectric strain.", "The remaining notes are on the crystal's structure and ground state.", "r²SCAN puts Cu's and Ag's filled d levels too high, so such a compound's gap is typically 0.6 to 1.1 eV too narrow, and can close."], "caution": "Some of these results are doubtful; see the notes after them.", "structure": {"cell": {"a": 6.167, "b": 6.19, "c": 6.189, "alpha": 111.87, "beta": 102.84, "gamma": 112.93}, "sites": [["Ag", "1a", 0, 0, 0], ["Ag", "1a", 0.4114, -0.0004, 0.3831], ["Sr", "1a", 0.2029, 0.5058, 0.6864], ["Si", "1a", 0.688, 0.4887, 0.1705], ["Se", "1a", 0.0402, 0.8768, 0.5289], ["S", "1a", 0.352, 0.493, 0.2], ["S", "1a", 0.6769, 0.1353, 0.1571], ["S", "1a", 0.7204, 0.4972, 0.838]], "relaxed_in": "r²SCAN", "starting_structure": "a calculated one from the Open Quantum Materials Database"}, "values": {"static_permittivity": 13.0, "electronic_permittivity": 5.96, "ionic_permittivity": 7.05, "refractive_index": 2.44, "principal_refractive_indices": [2.314, 2.467, 2.537], "birefringence": 0.223, "reflectance_below_the_gap": 0.175, "electronic_polarisability_Å3_per_formula_unit": 27.1, "static_permittivity_tensor": [[12.4, 0.4, -1.8], [0.4, 12.0, 1.5], [-1.8, 1.5, 14.7]], "electronic_permittivity_tensor": [[5.83, 0.38, -0.29], [0.38, 6.2, 0.19], [-0.29, 0.19, 5.84]], "born_charges_e": [{"site": "Ag1", "mean": 1.13, "tensor": [[1.1, 0.26, -0.3], [0.16, 1.19, 0.05], [-0.31, -0.01, 1.09]]}, {"site": "Ag2", "mean": 1.04, "tensor": [[0.96, 0.07, -0.26], [0.17, 1.23, 0.25], [-0.26, 0.35, 0.93]]}, {"site": "Sr", "mean": 2.7, "tensor": [[2.69, -0.26, 0.09], [-0.25, 2.59, -0.06], [0.11, -0.06, 2.81]]}, {"site": "Si", "mean": 2.82, "tensor": [[2.81, 0.08, 0.23], [0.08, 2.95, -0.11], [0.21, -0.13, 2.71]]}, {"site": "Se", "mean": -1.78, "tensor": [[-1.33, -0.12, -0.24], [-0.05, -1.99, -0.42], [-0.1, -0.26, -2.01]]}, {"site": "S1", "mean": -1.99, "tensor": [[-2.67, 0.06, 0.27], [-0.19, -1.71, 0.14], [0.17, 0.05, -1.6]]}, {"site": "S2", "mean": -1.93, "tensor": [[-1.73, 0.24, -0.1], [0.43, -2.57, -0.31], [-0.05, -0.24, -1.5]]}, {"site": "S3", "mean": -1.99, "tensor": [[-1.83, -0.34, 0.31], [-0.35, -1.7, 0.47], [0.25, 0.3, -2.43]]}], "infrared_active_frequencies_cm-1": [48, 51, 53, 55, 65, 84, 98, 111, 126, 149, 161, 176, 191, 222, 236, 268, 281, 338, 448, 501, 512], "permittivity_that_each_adds": [0.24, 0.05, 0.34, 0.23, 0.52, 2.31, 0.3, 0.93, 0.93, 0.14, 0.02, 0.05, 0.01, 0.03, 0.1, 0.14, 0.07, 0.06, 0.18, 0.21, 0.19], "other_optical_frequencies_cm-1": [], "highest_polar_longitudinal_frequency_cm-1": 536}, "ground_state": {"method": "r²SCAN", "program": "dft", "energy_above_hull_meV_per_atom": 16, "magnetic_order": "none"}, "notes_on_the_results": {"notes": ["The k-mesh may be coarse for the vibrations. It wasn't refined further, since a small error in their forces would change the static permittivity by under 4%.", "The least direct gap is only 1.42 eV in r²SCAN, whose gaps are usually too narrow, so the electronic permittivity and the figures that grow with it may be too large. In our tests r²SCAN's ε∞ was 7% above measurement in GaAs, but 29% in Cu₂O, whose band edge has d states.", "Of the 7.05 that the ions add to the mean permittivity, 2.31 comes from the vibration at 84 cm⁻¹ (kinetic energy 37% Sr, 32% Ag, 15% S and 12% Se), 0.93 from that at 111 cm⁻¹ (56% S, 17% Sr and 14% Se) and 0.93 from that at 126 cm⁻¹ (61% Sr and 28% Se). The lowest vibration that adds 0.1 or more is at 48 cm⁻¹ (51% Ag, 22% Se and 22% Sr), and adds 0.24. The polar vibrations' mean frequency, weighted by what each adds and taken over inverse squares, is 86 cm⁻¹.", "The lowest optical vibration's kinetic energy is 51% Ag, 22% Se and 22% Sr, and the highest one's 61% Si and 39% S."]}, "run_times": {"this_property": ["r²SCAN DFPT Γ-point phonons, permittivity and Born charges with their ground state (8 atoms, 5×5×5 k-mesh, further k-points of its own for the field's response): 3.2 min on 16 vCPUs (Intel Xeon)."]}}